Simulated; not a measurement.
{"formula": "Sr3P2O2S6", "space_group": "P-3m1", "property": "phonon spectrum", "method": {"name": "harmonic phonons by finite displacements in r²SCAN", "program": "Our DFT code for the forces and phonopy 4.13 for the interpolation, with our own scripts for the force constants and sums", "known_error": "In our tests of r²SCAN, 11 of 136 crystals with a measured structure had an imaginary mode, and in 7 crystals whose lowest mode was at 20i to 73i cm⁻¹, VASP's lay within 9 cm⁻¹ of it."}, "notes": ["The force constants are from frozen waves at 4 distinct wavevectors, on a superlattice that is at least 13 Å across.", "The LO–TO splitting is from Born charges and ε∞ found by perturbation theory in our DFT code with r²SCAN.", "The optical frequencies at Γ are without the shift of the longitudinal modes.", "The zone's boundary is listed only where a wave doubles the cell.", "The dispersion's lines are in the reciprocal axes of the conventional cell, and run from Γ up to the wave that doubles the primitive cell. A point with * is interpolated, which is least sure for the lowest branches, and can make a real mode imaginary. At ζ = 0 the longitudinal modes have their shift for that direction.", "A negative frequency is an imaginary one.", "The remaining notes are on the crystal's structure and ground state.", "The gap in r²SCAN is typically 20 to 30% too narrow, by our tests."], "caution": "Some of these results are doubtful; see the notes after them.", "values": {"has_imaginary_modes": true, "most_imaginary_frequency_cm-1": -81, "most_imaginary_at": "A", "highest_frequency_cm-1": 1146, "optical_frequencies_at_gamma_cm-1": [-80, -40, 12, 12, 56, 56, 56, 56, 78, 78, 104, 104, 107, 136, 157, 157, 186, 187, 231, 231, 233, 233, 328, 328, 335, 335, 346, 351, 500, 508, 552, 552, 570, 570, 1094, 1105], "highest_longitudinal_frequency_at_gamma_cm-1": 1146, "frequencies_at_zone_boundary_cm-1": {"A": [-81, -39, -26, -26, 44, 44, 47, 47, 59, 59, 68, 68, 97, 128, 128, 129, 145, 145, 156, 162, 223, 223, 226, 239, 239, 326, 326, 338, 338, 342, 346, 502, 505, 550, 550, 573, 573, 1095, 1145], "M": [-49, 23, 27, 42, 51, 56, 60, 66, 70, 73, 75, 93, 97, 104, 126, 138, 142, 153, 160, 174, 187, 222, 228, 240, 240, 322, 332, 339, 340, 343, 347, 498, 500, 548, 560, 563, 614, 1092, 1094], "L": [-48, 25, 31, 43, 55, 62, 62, 63, 72, 77, 81, 93, 111, 116, 132, 138, 141, 141, 172, 180, 182, 220, 229, 237, 245, 324, 330, 334, 339, 340, 344, 498, 499, 551, 560, 572, 590, 1096, 1102]}, "dispersion_cm-1": {"(ζ, 0, 0)": {"ζ = 0": [-80, -40, 0, 0, 0, 12, 44, 56, 56, 56, 78, 78, 96, 103, 103, 107, 136, 157, 175, 186, 187, 231, 231, 233, 235, 328, 331, 335, 335, 346, 351, 500, 508, 552, 552, 570, 614, 1094, 1105], "ζ = 1/4*": [-63, -28, 7, 30, 30, 48, 49, 52, 64, 66, 88, 91, 96, 102, 113, 115, 144, 154, 164, 182, 187, 226, 231, 234, 239, 324, 331, 339, 341, 343, 347, 499, 504, 549, 556, 568, 614, 1093, 1100], "ζ = 1/2": [-49, 23, 27, 42, 51, 56, 60, 66, 70, 73, 75, 93, 97, 104, 126, 138, 142, 153, 160, 174, 187, 222, 228, 240, 240, 322, 332, 339, 340, 343, 347, 498, 500, 548, 560, 563, 614, 1092, 1094]}, "(ζ, ζ, 0)": {"ζ = 0": [-80, -40, 0, 0, 0, 12, 44, 56, 56, 56, 78, 78, 96, 103, 103, 107, 136, 157, 175, 186, 187, 231, 231, 233, 235, 328, 331, 335, 335, 346, 351, 500, 508, 552, 552, 570, 614, 1094, 1105], "ζ = 1/3*": [-25, -25, 46, 52, 52, 64, 67, 67, 70, 82, 82, 82, 91, 111, 111, 136, 152, 152, 158, 177, 177, 229, 229, 238, 239, 320, 337, 337, 340, 340, 348, 498, 498, 551, 564, 564, 606, 1093, 1093], "ζ = 1/2": [-49, 23, 27, 42, 51, 56, 60, 66, 70, 73, 75, 93, 97, 104, 126, 138, 142, 153, 160, 174, 187, 222, 228, 240, 240, 322, 332, 339, 340, 343, 347, 498, 500, 548, 560, 563, 614, 1092, 1094]}, "(0, 0, ζ)": {"ζ = 0": [-80, -40, 0, 0, 0, 12, 12, 56, 56, 56, 56, 78, 78, 103, 103, 107, 138, 157, 157, 187, 231, 231, 233, 233, 242, 328, 328, 335, 335, 346, 351, 500, 508, 552, 552, 570, 570, 1094, 1146], "ζ = 1/4*": [-80, -39, -16, -16, 25, 25, 48, 48, 58, 58, 63, 78, 78, 115, 115, 118, 145, 152, 152, 177, 225, 225, 235, 238, 238, 327, 327, 337, 337, 344, 349, 501, 507, 551, 551, 571, 571, 1095, 1146], "ζ = 1/2": [-81, -39, -26, -26, 44, 44, 47, 47, 59, 59, 68, 68, 97, 128, 128, 129, 145, 145, 156, 162, 223, 223, 226, 239, 239, 326, 326, 338, 338, 342, 346, 502, 505, 550, 550, 573, 573, 1095, 1145]}}, "density_of_states": {"bin_width_cm-1": 100, "percent_of_modes": [28, 21, 11, 15, 3, 11, 1, 0, 0, 0, 4, 2], "percent_imaginary": 4.6}, "mean_frequency_cm-1": null, "zero_point_energy_meV_per_atom": null, "vibrational_entropy_J_per_K_mol_atoms": null, "isochoric_heat_capacity_J_per_K_mol_atoms": null}, "structure": {"cell": {"a": 6.761, "c": 7.428}, "sites": [["Sr", "1a", 0, 0, 0], ["Sr", "2d", "1/3", "2/3", 0.3471], ["P", "2d", "1/3", "2/3", 0.8215], ["O", "2d", "1/3", "2/3", 0.0251], ["S", "6i", 0.1741, 0.8259, 0.7077]], "relaxed_in": "r²SCAN", "starting_structure": "a calculated one, made by putting other elements into a structure from the Materials Project or the Crystallography Open Database and relaxing it with the learned potential PET-OMat"}, "ground_state": {"method": "r²SCAN", "program": "our DFT code", "energy_above_hull_meV_per_atom": 53, "magnetic_order": "none"}, "notes_on_the_results": {"notes": ["There are imaginary modes at 4 of the 4 wavevectors that were calculated. The lowest calculated mode is 81i cm⁻¹ at A. It has 100% of its kinetic energy on S, and moves the atoms mostly perpendicular to c. S moves furthest. So the crystal would distort at 0 K, unless zero-point motion prevents it. Heat can make such a structure stable, which harmonic phonons can't show.", "The sums over the modes don't count as values, since they need every mode to be real. With every imaginary mode, which is 4.6% of all, taken as a real one of the same size, the sums over the zone give a mean frequency of 266 cm⁻¹, a zero-point energy of 49.5 meV per atom, and at 298 K an entropy of 32.6 and a heat capacity of 20.9 J/(K·mol of atoms). The lowest gap in the spectrum runs from 245 to 320 cm⁻¹."]}, "run_times": {"this_property": ["Our DFT code, r²SCAN single point (13 atoms, 144 k-points): 14 s on 4 vCPUs (AMD EPYC).", "Our DFT code, r²SCAN single point, 44 runs: from 12 s (13 atoms, 144 k-points) to 28 s (26 atoms, 72 k-points) on 16 vCPUs (AMD EPYC), summing to 15 min.", "Our DFT code, r²SCAN DFPT permittivity and Born charges with their ground state (13 atoms, 4×4×4 k-mesh, further k-points of its own for the field's response): 24 s on 16 vCPUs (AMD EPYC).", "phonopy, phonon spectrum and thermal properties from given force constants (13 atoms): 4 s on 4 vCPUs (AMD EPYC).", "phonopy, phonon density of states from given force constants (13 atoms): 2 s on 4 vCPUs (AMD EPYC).", "phonopy, phonon dispersion from given force constants (13 atoms): 2 s on 4 vCPUs (AMD EPYC).", "Together these used 4.1 vCPU-hours."]}}